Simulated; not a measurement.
{"formula": "La2Ir4GeSb3", "space_group": "P-4m2", "property": "optical response and colour of a metal", "method": {"name": "r²SCAN", "program": "dft", "known_error": "In our tests on 21 metals, its reflectance near 633 nm missed the measured one by 4 percentage points in the median, but by 19 to 28 in copper, TiN and AuAl₂, and in an earlier test by 38 in VN."}, "notes": ["The spectrum is that of independent particles, without local fields or spin–orbit coupling. The free electrons' damping isn't calculated, but taken as 0.1 eV. The transitions between bands are smeared by 0.1 eV, and their lifetimes, which would smooth peaks and dips, are left out.", "A reflectance is a flat surface's at normal incidence, and the colour is that of its mirror reflection in daylight. They and ε are means over polarisations. The film is free-standing and has that mean ε, and the sunlight is AM1.5G. The sphere is far smaller than the wavelength, and a value for a range is a mean over photon energy.", "r²SCAN misplaces the f levels of La, so the transitions from or to them are unreliable.", "The lowest plasmon is taken as the first energy at which ε₁ rises through zero with an ε₂ under 2, or under 5 if that zero is sharp. The strongest peak of energy loss can lie far higher. Over 8 eV ε₁ often grazes zero, so the plasmon can be many eV wide, and another zero could have counted. Its energy hasn't been tested against measurement."], "values": {"unscreened_plasma_energy_of_free_electrons_eV": 3.51, "least_unscreened_plasma_energy_over_polarisations_eV": 2.28, "polarisation_of_plasmon_and_onset": "across c", "lowest_plasmon_eV": 16.3, "interband_onset_eV": null, "reflectance_percent": {"450 nm": 43, "550 nm": 41, "633 nm": 44, "650 nm": 45}, "permittivity_at_633_nm": {"ε1": 3.0, "ε2": 13}, "interband_ε2": {"0.5 eV": 40, "0.75 eV": 23, "1 eV": 20, "1.25 eV": 23, "1.5 eV": 19, "2 eV": 13, "3 eV": 11, "5 eV": 8.5}, "colour_CIELAB": {"L*": 71, "a*": 2, "b*": -1, "C*": 2}, "sunlight_absorbed_by_an_opaque_piece_percent": 50, "daylight_through_a_10_nm_film_percent": 33, "width_of_hyperbolic_range_eV": 0.0, "absorption_of_a_small_sphere_in_water_um2_per_um3": {"400 to 700 nm": 15, "700 to 1350 nm": 6.9}, "mean_interband_ε2_from_800_to_2500_nm": 23}, "structure": {"cell": {"a": 4.446, "c": 10.63}, "sites": [["La", "2g", 0, 0.5, 0.2586], ["Ir", "1a", 0, 0, 0], ["Ir", "1b", 0.5, 0.5, 0], ["Ir", "2g", 0, 0.5, 0.6191], ["Ge", "1c", 0.5, 0.5, 0.5], ["Sb", "1d", 0, 0, 0.5], ["Sb", "2g", 0, 0.5, 0.8621]], "relaxed_in": "r²SCAN", "starting_structure": "a calculated one from the Alexandria database"}, "ground_state": {"method": "r²SCAN", "program": "dft", "energy_above_hull_meV_per_atom": 27, "magnetic_order": "none"}, "notes_on_the_results": {"notes": ["The free electrons' plasma energy is 3.51 eV (4.0 across c and 2.3 along c). The plasmon is given for light polarised across c, where the crystal conducts best. That polarisation's ε₁ first rises through zero at 0.98 eV, but with an ε₂ of 17 that is too damped to count as a plasmon. The lowest zero that is sharp, or has little loss, is the plasmon at 16.30 eV.", "For light polarised across c, the ε₂ of the transitions between bands is already over 1 at 0.3 eV, the lowest energy that is looked at, so no onset is given. A clear window, in which it stays under 1 just above the plasmon, is looked for only where the plasmon lies under 5 eV.", "At 633 nm, depending on the polarisation, it reflects 43% across c and 46% along c, a contrast of 4 points by the unrounded values.", "The absorption of a small sphere of it in water has no strong, clear peak between 0.5 and 5 eV, but rises to 48 μm² per μm³ by 5 eV. The sphere's plasmon needs ε₁ near −3.5 and a small ε₂.", "From 4.71 eV to 5.29 eV, ε₁ is negative for one polarisation and positive for another, and that is the widest of several such stretches. But to count as hyperbolic it has to be larger in size than ε₂ in both, and no such range is 0.05 eV wide. Within that stretch it comes nearest at 5.08 eV, where ε is 2.2 + 8.2i across c and −0.71 + 9.2i along c."]}, "run_times": {"this_property": ["r²SCAN single point with independent-particle optics (10 atoms, 294 k-points, 147-point k-mesh for the optics, 181 bands, k·p interpolation between the k-points): 2.0 min on 4 vCPUs (AMD EPYC)."]}}